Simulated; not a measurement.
{"formula": "Ca4Te2SeS", "space_group": "P2/m", "property": "Bader charges", "method": {"name": "r²SCAN+rVV10, with Bader's analysis of the density", "program": "our DFT code", "known_error": "In our tests on over 100 crystals, our DFT code's and VASP's mean charges of an element differed by 0.01 e in the median, and by about 0.3 e at most, in perchlorates, where our DFT code's match a calculation with all the electrons."}, "notes": ["A Bader charge is not an oxidation state: in a salt it's usually smaller, and in an alloy it also counts how the atoms share the space.", "Our own script averages the atoms' charges, and gives any maximum of the density on a bond between two like atoms of a non-metal or metalloid to those atoms.", "The values leave out spin–orbit coupling.", "The remaining notes are on the crystal's structure and ground state.", "The gap in r²SCAN+rVV10 is typically 20 to 30% too narrow, by our tests.", "With spin–orbit coupling a gap in r²SCAN+rVV10 is usually too narrow, so it needn't be nearer the real one than the gap without."], "values": {"mean_charges_e": {"Ca": 1.49, "Te": -1.45, "Se": -1.51, "S": -1.55}, "mean_basin_volumes_Å3": {"Ca": 14.1, "Te": 45.9, "Se": 39.0, "S": 36.2}}, "structure": {"cell": {"a": 7.418, "b": 4.283, "c": 7.459, "beta": 109.35}, "sites": [["Ca", "2m", 0.2477, 0, 0.7303], ["Ca", "2n", 0.2614, 0.5, 0.272], ["Te", "1a", 0, 0, 0], ["Te", "1e", 0.5, 0.5, 0], ["Se", "1f", 0, 0.5, 0.5], ["S", "1g", 0.5, 0, 0.5]], "relaxed_in": "r²SCAN+rVV10", "starting_structure": "a calculated one from the Alexandria database"}, "ground_state": {"method": "r²SCAN+rVV10", "program": "our DFT code", "energy_above_hull_meV_per_atom": 40, "magnetic_order": "none"}, "run_times": {"this_property": ["Our DFT code, r²SCAN+rVV10 single point with Bader charges (8 atoms, 168 k-points): 20 s on 4 vCPUs (AMD EPYC)."]}}